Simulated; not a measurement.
{"formula": "Ti2W5", "space_group": "R-3m", "property": "surface energy and work function", "of": {"face": "(1 1 -2 0)", "termination": "Ti2W5, with Ti2W5 at 2.24 Å beneath it as cut"}, "method": {"name": "r²SCAN on a slab", "program": "dft", "known_error": "In our r²SCAN tests, work functions were 0.2 eV too low on average and up to 0.7 (37 faces of 16 crystals), and five elements' mean surface energies within 21% of measurement; compounds' are untested."}, "notes": ["The surface stress is rough: in our test on one face of a metal, it went from 0.8 to 1.9 N/m with the mesh and the thickness.", "The cut breaks 32.3 Ti–W (2.72 to 3.16 Å) and 24.2 W–W (2.71 to 3.19 Å) bonds per nm², for the two new faces together.", "The slab is bare and stoichiometric. A learned potential (PET-OMat) chose its cut and starting positions, from which r²SCAN relaxed it. A reconstruction may have been missed, and no other thickness was tried.", "The values leave out spin–orbit coupling."], "structure": {"cell": {"a": 4.481, "c": 19.14}, "sites": [["Ti", "6c", 0, 0, 0.4264], ["W", "3a", 0, 0, 0], ["W", "6c", 0, 0, 0.1457], ["W", "6c", 0, 0, 0.2846]], "relaxed_in": "r²SCAN", "starting_structure": "a guess, made by putting other elements into another crystal's structure, and relaxing or resizing it with learned potentials", "slab": {"atoms": 35, "thickness_A": 11.2, "surface_cell": {"a": 6.88, "b": 7.76, "gamma": 112.1}}}, "values": {"surface_energy_J_per_m2": 2.97, "work_function_eV": 4.79, "tensile_surface_stress_averaged_over_directions_N_per_m": 3.6, "outer_atoms_move_out_from_slab_middle_A": {"W": {"least": -0.17, "greatest": -0.05}, "Ti": 0.03}}, "ground_state": {"method": "r²SCAN", "program": "dft", "energy_above_hull_meV_per_atom": 17, "magnetic_order": "none"}, "run_times": {"this_property": ["The learned potential PET-OMat, first guess at the structure, which DFT may not use (7 atoms): 8 s on 4 vCPUs (AMD EPYC).", "The learned potential PET-OMat, screening and relaxations of candidate slabs, 3 runs (at most 112 atoms): from 30 s (1 face) to 2.2 min (16 faces) on 16 vCPUs (AMD EPYC), summing to 3.3 min.", "r²SCAN relaxation in a fixed cell, 4 runs (cell with vacuum): from 16 s (14 atoms, 81 k-points, 6 steps) to 93 s (28 atoms, 81 k-points, 6 steps) on 16 vCPUs (Intel Xeon), summing to 3.1 min.", "r²SCAN single point, 2 runs (cell with vacuum): 58 s (35 atoms, 56 k-points) and 1.8 min (28 atoms, 104 k-points) on 16 vCPUs (Intel Xeon).", "r²SCAN single point, 5 runs: from 72 s (14 atoms, 169 k-points, cell with vacuum) to 3.8 min (7 atoms, 1,872 k-points) on 4 vCPUs (Intel Xeon), summing to 11 min.", "Together these used 3.2 vCPU-hours.", "These runs were for 4 cuts of its faces together."]}}